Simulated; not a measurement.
{"formula": "Tl", "space_group": "P6_3/mmc", "property": "sound speeds, the Debye temperature, and rough estimates of the thermal conductivity", "method": {"name": "Christoffel's equation for sound, starting from the crystal as relaxed in revPBE", "program": "dft", "run_in": "revPBE", "by_quantity": ["Debye temperature, longitudinal speed of sound, transverse speed of sound: revPBE, from the elastic constants"], "in_general": "The elastic constants, from strained cells in the ground state's own method, give the speeds and the Debye temperature. Cahill's model gives the conductivity of a glass, and Slack's formula a rough one for the crystal, with no scattering calculated and the anharmonicity guessed from Poisson's ratio. In our test on 51 measured crystals, with r²SCAN's elastic constants, Slack's was typically off by a factor of 2.6, either way. The ground state's own program gives the stresses. Our own scripts fit the elastic constants to them, and apply the published formulas."}, "values": {"longitudinal_sound_speed_of_a_polycrystal_in_km/s": 1.68, "shear_sound_speed_of_a_polycrystal_in_km/s": 0.72, "Debye_mean_of_the_sound_speeds_in_km/s": 0.8, "highest_sound_speed_in_any_direction_in_km/s": 1.94, "lowest_sound_speed_in_any_direction_in_km/s": 0.56, "acoustic_impedance_of_a_polycrystal_in_MRayl": 17.3, "Debye_temperature_from_the_elastic_constants_in_K": 74, "least_lattice_thermal_conductivity_at_300_K_by_Cahill's_model_in_W/(m_K)": 0.17, "lattice_thermal_conductivity_at_300_K_by_Slack's_formula_in_W/(m_K)": null}, "structure": {"cell": {"a": 3.655, "c": 5.704}, "sites": [["Tl", "2c", "1/3", "2/3", 0.25]], "relaxed_in": "revPBE", "starting_structure": "a measured one from the Crystallography Open Database"}, "notes_on_the_results": {"notes": ["Sound, from the elastic constants by the DFT code's revPBE: in a polycrystal 1.68 km/s lengthwise and 0.72 in shear, from a bulk modulus of 22.1 GPa, a shear modulus of 5.4 GPa and a density of 10.29 g/cm³. Its acoustic impedance is 17.3 MRayl.", "The three waves' speeds in km/s are 1.60, 0.82 and 0.56 along a; 1.94, 0.82 and 0.82 along c. Over all directions they range from 0.56 to 1.94.", "Debye temperature: 74 K, from a mean speed of 0.80 km/s, which is over the single crystal's directions and weights the slowest waves most.", "Cahill's model gives 0.17 W/(m K) at 300 K for the conductivity that its lattice would have as a glass, which is roughly the least that it could have.", "In revPBE it is a metal, whose electrons carry and scatter heat, so Slack's estimate is left out."]}, "run_times": {"this_calculation": ["revPBE relaxation in a fixed cell for the elastic constants, 2 runs (2 atoms, 7,260 k-points, 1 step): 4 to 5 s each on 4 vCPUs (AMD EPYC).", "revPBE relaxation in a fixed cell for the elastic constants, 2 runs (2 atoms, 7,260 k-points, 4 steps): 15 to 31 s each on 16 vCPUs (AMD EPYC).", "Together these used 13 vCPU-minutes."]}}